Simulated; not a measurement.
{"formula": "CaMgSe2", "space_group": "R-3m", "property": "self-trapping of a carrier as a small polaron", "of": {"carrier": "electron"}, "method": {"name": "r²SCAN supercell at one k-point, searched from several distortions in PBEsol, with the carrier's self-interaction avoided by taking its energy from an orbital of the distorted, neutral cell and its forces from a run with a twentieth of it", "program": "VASP 6.6.1, with our DFT code for the permittivities", "known_error": "In 34 cases in oxides and halides, of which only three were free holes, it agreed with measurement on whether a carrier traps itself."}, "notes": ["A starting distortion around a single atom was calculated for Ca, and for no other element.", "The remaining notes are on the crystal's structure and ground state.", "The gap in r²SCAN is typically 20 to 30% too narrow, by our tests."], "values": {"trapping_energy_eV": 0.0}, "structure": {"cell": {"a": 4.034, "c": 19.771}, "sites": [["Ca", "3a", 0, 0, 0], ["Mg", "3b", 0, 0, 0.5], ["Se", "6c", 0, 0, 0.2433]], "relaxed_in": "r²SCAN", "starting_structure": "a calculated one from the Alexandria database"}, "ground_state": {"method": "r²SCAN", "program": "our DFT code", "energy_above_hull_meV_per_atom": 27, "magnetic_order": "none"}, "notes_on_the_results": {"notes": ["The supercell has 48 atoms, and its images lie 10.7 Å apart. In that cell, at one mean-value k-point, away from Γ, VASP relaxed two starting distortions with PBEsol, in which none bound the electron, and then the likeliest of them with r²SCAN. In r²SCAN, at that k-point, the undistorted cell's lowest empty orbital is 77% on Ca and 19% on Se, counting only what lies within spheres about the atoms, which would miss much of it if it is s-like.", "No self-trapped electron was found. From the likeliest starting structure it spread too far to count as localised in both functionals, even when the forces that it exerts on the atoms were artificially increased. So the trapping energy is given as 0. A large polaron, wider than the cell, isn't ruled out."]}, "run_times": {"this_property": ["Our DFT code, r²SCAN single point (4 atoms, 108 k-points): 3 s on 4 vCPUs (Intel Xeon).", "Our DFT code, r²SCAN DFPT Γ-point phonons, permittivity and Born charges with their ground state (4 atoms, 108 k-points, further k-points of its own for the field's response): 26 s on 4 vCPUs (AMD EPYC)."]}}